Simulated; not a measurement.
{"series": "F going under Mo₃Si(110)", "what_changes": "the coverage", "about": "These values are gathered from the members' own records, and the series may have further members that aren't given here. A pair of members is compared in the methods that have both. The methods disagree on it if two put it in opposite orders, each by more than any stated margin, and it's otherwise too close to tell if one is within that margin. Signs are counted likewise. A percentage is null where the mean size is within the margin. Agreement between methods doesn't show that they're right.", "quantities": [{"quantity": "the shallow state's energy over that on the face, in eV", "methods_and_checks": ["Plane-wave PAW DFT in VASP 6.6.1, with its usual datasets at 450 eV. rev-vdW-DF2 made the structures, from the proposals of the learned potential PET-MAD. RPBE, BEEF-vdW and r²SCAN+rVV10 are single points on those, with all lengths scaled to each one's own lattice. The face is an ideal one, in a small cell with no other defect, and energies are electronic unless they say otherwise. The shallow zone is the first 2 to 3 Å under the face, and the deep one the next as many. The values are for one atom going under, while any others stay on the face. Our check against measurements, mostly quoted ones, had only lone atoms in pure metals, with no halogen and only two on a lattice site. It added the interstitials' zero-point energies. For the deepest H's energy against the enthalpy of solution in the bulk, in 14 cases (H), rev-vdW-DF2 was off by a mean 0.11 eV (24% of their mean size), and by 21% in the changes between them, which met our mark. The first figure is 42% in RPBE, 52% in BEEF-vdW and 23% in r²SCAN+rVV10. For the face's state against the deepest, beside the enthalpy of segregation, in 15 cases (C, S, Si and H), rev-vdW-DF2 was off by a mean 0.29 eV (23% of their mean size), and by 56% in the changes between them, which missed our mark. The first figure is 25% in RPBE, 25% in BEEF-vdW and 30% in r²SCAN+rVV10. Those on a lattice site were off by 0.70 eV (50%) and 0.75 eV (79%), against measurements that we had marked beforehand as weak. For the barriers against measured ones, most of which are of diffusion in the bulk and were set beside the inner hop's, in 15 cases (C, H, N and O), rev-vdW-DF2 was off by a mean 0.24 eV (18% of their mean size), and by 34% in the changes between them, which missed our mark. The first figure is 17% in RPBE, 19% in BEEF-vdW and 19% in r²SCAN+rVV10."], "members": [{"member": "1.5 on each nm²", "rev-vdW-DF2": 5.22, "RPBE": 5.54, "BEEF-vdW": 5.41, "r²SCAN+rVV10": 5.42}, {"member": "4.4 on each nm²", "rev-vdW-DF2": 4.98, "RPBE": 5.3, "BEEF-vdW": 5.18, "r²SCAN+rVV10": 5.15}, {"member": "10.3 on each nm²", "note": "The state on the face isn't the lowest that was found. A structure with a further guest on another site lies 0.19 eV lower, in rev-vdW-DF2 on the structures' mesh, and such structures weren't sought for themselves.", "rev-vdW-DF2": 4.81, "RPBE": 4.98, "BEEF-vdW": 4.93, "r²SCAN+rVV10": 4.99}], "agreement": {"margin": 0.05, "all methods": {"on_each_member's_sign": {"agree": 3, "disagree": 0}, "on_each_pair's_order": {"agree": 3, "disagree": 0}}, "RPBE against rev-vdW-DF2": {"on_each_member's_sign": {"agree": 3, "disagree": 0}, "on_each_pair's_order": {"agree": 3, "disagree": 0}, "mean_difference": 0.27, "mean_absolute_difference_as_percent_of_the_mean_size": 5.4, "mean_absolute_difference_in_changes_between_members_as_percent_of_their_mean_size": 36.6}, "BEEF-vdW against rev-vdW-DF2": {"on_each_member's_sign": {"agree": 3, "disagree": 0}, "on_each_pair's_order": {"agree": 3, "disagree": 0}, "mean_difference": 0.17, "mean_absolute_difference_as_percent_of_the_mean_size": 3.4, "mean_absolute_difference_in_changes_between_members_as_percent_of_their_mean_size": 19.5}, "r²SCAN+rVV10 against rev-vdW-DF2": {"on_each_member's_sign": {"agree": 3, "disagree": 0}, "on_each_pair's_order": {"agree": 3, "disagree": 0}, "mean_difference": 0.183, "mean_absolute_difference_as_percent_of_the_mean_size": 3.7, "mean_absolute_difference_in_changes_between_members_as_percent_of_their_mean_size": 7.3}}}, {"quantity": "the deep state's energy over that on the face, in eV", "methods_and_checks": ["Plane-wave PAW DFT in VASP 6.6.1, with its usual datasets at 450 eV. rev-vdW-DF2 made the structures, from the proposals of the learned potential PET-MAD. RPBE, BEEF-vdW and r²SCAN+rVV10 are single points on those, with all lengths scaled to each one's own lattice. The face is an ideal one, in a small cell with no other defect, and energies are electronic unless they say otherwise. The shallow zone is the first 2 to 3 Å under the face, and the deep one the next as many. The values are for one atom going under, while any others stay on the face. Our check against measurements, mostly quoted ones, had only lone atoms in pure metals, with no halogen and only two on a lattice site. It added the interstitials' zero-point energies. For the deepest H's energy against the enthalpy of solution in the bulk, in 14 cases (H), rev-vdW-DF2 was off by a mean 0.11 eV (24% of their mean size), and by 21% in the changes between them, which met our mark. The first figure is 42% in RPBE, 52% in BEEF-vdW and 23% in r²SCAN+rVV10. For the face's state against the deepest, beside the enthalpy of segregation, in 15 cases (C, S, Si and H), rev-vdW-DF2 was off by a mean 0.29 eV (23% of their mean size), and by 56% in the changes between them, which missed our mark. The first figure is 25% in RPBE, 25% in BEEF-vdW and 30% in r²SCAN+rVV10. Those on a lattice site were off by 0.70 eV (50%) and 0.75 eV (79%), against measurements that we had marked beforehand as weak. For the barriers against measured ones, most of which are of diffusion in the bulk and were set beside the inner hop's, in 15 cases (C, H, N and O), rev-vdW-DF2 was off by a mean 0.24 eV (18% of their mean size), and by 34% in the changes between them, which missed our mark. The first figure is 17% in RPBE, 19% in BEEF-vdW and 19% in r²SCAN+rVV10."], "members": [{"member": "1.5 on each nm²", "rev-vdW-DF2": 5.29, "RPBE": 5.61, "BEEF-vdW": 5.51, "r²SCAN+rVV10": 5.47}, {"member": "4.4 on each nm²", "rev-vdW-DF2": 5.22, "RPBE": 5.53, "BEEF-vdW": 5.43, "r²SCAN+rVV10": 5.4}, {"member": "10.3 on each nm²", "note": "The state on the face isn't the lowest that was found. A structure with a further guest on another site lies 0.19 eV lower, in rev-vdW-DF2 on the structures' mesh, and such structures weren't sought for themselves.", "rev-vdW-DF2": 4.59, "RPBE": 4.74, "BEEF-vdW": 4.7, "r²SCAN+rVV10": 4.77}], "agreement": {"margin": 0.05, "all methods": {"on_each_member's_sign": {"agree": 3, "disagree": 0}, "on_each_pair's_order": {"agree": 3, "disagree": 0}}, "RPBE against rev-vdW-DF2": {"on_each_member's_sign": {"agree": 3, "disagree": 0}, "on_each_pair's_order": {"agree": 3, "disagree": 0}, "mean_difference": 0.26, "mean_absolute_difference_as_percent_of_the_mean_size": 5.2, "mean_absolute_difference_in_changes_between_members_as_percent_of_their_mean_size": 24.3}, "BEEF-vdW against rev-vdW-DF2": {"on_each_member's_sign": {"agree": 3, "disagree": 0}, "on_each_pair's_order": {"agree": 3, "disagree": 0}, "mean_difference": 0.18, "mean_absolute_difference_as_percent_of_the_mean_size": 3.6, "mean_absolute_difference_in_changes_between_members_as_percent_of_their_mean_size": 15.7}, "r²SCAN+rVV10 against rev-vdW-DF2": {"on_each_member's_sign": {"agree": 3, "disagree": 0}, "on_each_pair's_order": {"agree": 3, "disagree": 0}, "mean_difference": 0.18, "mean_absolute_difference_as_percent_of_the_mean_size": 3.6, "mean_absolute_difference_in_changes_between_members_as_percent_of_their_mean_size": 0.0}}}, {"quantity": "the barrier from the face to the shallow state, in eV", "methods_and_checks": ["Plane-wave PAW DFT in VASP 6.6.1, with its usual datasets at 450 eV. rev-vdW-DF2 made the structures, from the proposals of the learned potential PET-MAD. RPBE, BEEF-vdW and r²SCAN+rVV10 are single points on those, with all lengths scaled to each one's own lattice. The face is an ideal one, in a small cell with no other defect, and energies are electronic unless they say otherwise. The shallow zone is the first 2 to 3 Å under the face, and the deep one the next as many. The values are for one atom going under, while any others stay on the face. Our check against measurements, mostly quoted ones, had only lone atoms in pure metals, with no halogen and only two on a lattice site. It added the interstitials' zero-point energies. For the deepest H's energy against the enthalpy of solution in the bulk, in 14 cases (H), rev-vdW-DF2 was off by a mean 0.11 eV (24% of their mean size), and by 21% in the changes between them, which met our mark. The first figure is 42% in RPBE, 52% in BEEF-vdW and 23% in r²SCAN+rVV10. For the face's state against the deepest, beside the enthalpy of segregation, in 15 cases (C, S, Si and H), rev-vdW-DF2 was off by a mean 0.29 eV (23% of their mean size), and by 56% in the changes between them, which missed our mark. The first figure is 25% in RPBE, 25% in BEEF-vdW and 30% in r²SCAN+rVV10. Those on a lattice site were off by 0.70 eV (50%) and 0.75 eV (79%), against measurements that we had marked beforehand as weak. For the barriers against measured ones, most of which are of diffusion in the bulk and were set beside the inner hop's, in 15 cases (C, H, N and O), rev-vdW-DF2 was off by a mean 0.24 eV (18% of their mean size), and by 34% in the changes between them, which missed our mark. The first figure is 17% in RPBE, 19% in BEEF-vdW and 19% in r²SCAN+rVV10."], "members": [{"member": "1.5 on each nm²", "rev-vdW-DF2": 5.36, "RPBE": 5.64, "BEEF-vdW": 5.51, "r²SCAN+rVV10": 5.64}, {"member": "4.4 on each nm²", "rev-vdW-DF2": 5.28, "RPBE": 5.58, "BEEF-vdW": 5.45, "r²SCAN+rVV10": 5.48}, {"member": "10.3 on each nm²", "note": "The state on the face isn't the lowest that was found. A structure with a further guest on another site lies 0.19 eV lower, in rev-vdW-DF2 on the structures' mesh, and such structures weren't sought for themselves.", "rev-vdW-DF2": 5.04, "RPBE": 5.21, "BEEF-vdW": 5.13, "r²SCAN+rVV10": 5.23}], "agreement": {"margin": 0.05, "all methods": {"on_each_member's_sign": {"agree": 3, "disagree": 0}, "on_each_pair's_order": {"agree": 3, "disagree": 0}}, "RPBE against rev-vdW-DF2": {"on_each_member's_sign": {"agree": 3, "disagree": 0}, "on_each_pair's_order": {"agree": 3, "disagree": 0}, "mean_difference": 0.25, "mean_absolute_difference_as_percent_of_the_mean_size": 4.8, "mean_absolute_difference_in_changes_between_members_as_percent_of_their_mean_size": 40.6}, "BEEF-vdW against rev-vdW-DF2": {"on_each_member's_sign": {"agree": 3, "disagree": 0}, "on_each_pair's_order": {"agree": 3, "disagree": 0}, "mean_difference": 0.137, "mean_absolute_difference_as_percent_of_the_mean_size": 2.6, "mean_absolute_difference_in_changes_between_members_as_percent_of_their_mean_size": 25.0}, "r²SCAN+rVV10 against rev-vdW-DF2": {"on_each_member's_sign": {"agree": 3, "disagree": 0}, "on_each_pair's_order": {"agree": 3, "disagree": 0}, "mean_difference": 0.223, "mean_absolute_difference_as_percent_of_the_mean_size": 4.3, "mean_absolute_difference_in_changes_between_members_as_percent_of_their_mean_size": 28.1}}}, {"quantity": "the barrier from the shallow state to the deep state, in eV", "methods_and_checks": ["Plane-wave PAW DFT in VASP 6.6.1, with its usual datasets at 450 eV. rev-vdW-DF2 made the structures, from the proposals of the learned potential PET-MAD. RPBE, BEEF-vdW and r²SCAN+rVV10 are single points on those, with all lengths scaled to each one's own lattice. The face is an ideal one, in a small cell with no other defect, and energies are electronic unless they say otherwise. The shallow zone is the first 2 to 3 Å under the face, and the deep one the next as many. The values are for one atom going under, while any others stay on the face. Our check against measurements, mostly quoted ones, had only lone atoms in pure metals, with no halogen and only two on a lattice site. It added the interstitials' zero-point energies. For the deepest H's energy against the enthalpy of solution in the bulk, in 14 cases (H), rev-vdW-DF2 was off by a mean 0.11 eV (24% of their mean size), and by 21% in the changes between them, which met our mark. The first figure is 42% in RPBE, 52% in BEEF-vdW and 23% in r²SCAN+rVV10. For the face's state against the deepest, beside the enthalpy of segregation, in 15 cases (C, S, Si and H), rev-vdW-DF2 was off by a mean 0.29 eV (23% of their mean size), and by 56% in the changes between them, which missed our mark. The first figure is 25% in RPBE, 25% in BEEF-vdW and 30% in r²SCAN+rVV10. Those on a lattice site were off by 0.70 eV (50%) and 0.75 eV (79%), against measurements that we had marked beforehand as weak. For the barriers against measured ones, most of which are of diffusion in the bulk and were set beside the inner hop's, in 15 cases (C, H, N and O), rev-vdW-DF2 was off by a mean 0.24 eV (18% of their mean size), and by 34% in the changes between them, which missed our mark. The first figure is 17% in RPBE, 19% in BEEF-vdW and 19% in r²SCAN+rVV10."], "members": [{"member": "1.5 on each nm²", "rev-vdW-DF2": 0.54, "RPBE": 0.54, "BEEF-vdW": 0.56, "r²SCAN+rVV10": 0.57}, {"member": "4.4 on each nm²", "rev-vdW-DF2": 0.7, "RPBE": 0.68, "BEEF-vdW": 0.7, "r²SCAN+rVV10": 0.76}, {"member": "10.3 on each nm²", "note": "The state on the face isn't the lowest that was found. A structure with a further guest on another site lies 0.19 eV lower, in rev-vdW-DF2 on the structures' mesh, and such structures weren't sought for themselves.", "rev-vdW-DF2": 0.06, "RPBE": 0.0, "BEEF-vdW": 0.03, "r²SCAN+rVV10": 0.04}], "agreement": {"margin": 0.05, "all methods": {"on_each_member's_sign": {"agree": 2, "disagree": 0, "too_close_to_tell": 1}, "on_each_pair's_order": {"agree": 3, "disagree": 0}}, "RPBE against rev-vdW-DF2": {"on_each_member's_sign": {"agree": 2, "disagree": 0, "too_close_to_tell": 1}, "on_each_pair's_order": {"agree": 3, "disagree": 0}, "mean_difference": -0.0267, "mean_absolute_difference_as_percent_of_the_mean_size": 6.2, "mean_absolute_difference_in_changes_between_members_as_percent_of_their_mean_size": 9.4}, "BEEF-vdW against rev-vdW-DF2": {"on_each_member's_sign": {"agree": 2, "disagree": 0, "too_close_to_tell": 1}, "on_each_pair's_order": {"agree": 3, "disagree": 0}, "mean_difference": -0.00333, "mean_absolute_difference_as_percent_of_the_mean_size": 3.8, "mean_absolute_difference_in_changes_between_members_as_percent_of_their_mean_size": 7.8}, "r²SCAN+rVV10 against rev-vdW-DF2": {"on_each_member's_sign": {"agree": 2, "disagree": 0, "too_close_to_tell": 1}, "on_each_pair's_order": {"agree": 3, "disagree": 0}, "mean_difference": 0.0233, "mean_absolute_difference_as_percent_of_the_mean_size": 8.5, "mean_absolute_difference_in_changes_between_members_as_percent_of_their_mean_size": 12.5}}}]}